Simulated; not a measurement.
{"formula": "W2Ni5Ir2", "space_group": "P-1", "property": "Bader charges", "method": {"name": "r²SCAN, with Bader's analysis of the density", "program": "our DFT code", "known_error": "In our tests on over 100 crystals, our DFT code's and VASP's mean charges of an element differed by 0.01 e in the median, and by about 0.3 e at most, in perchlorates, where our DFT code's match a calculation with all the electrons."}, "notes": ["Sites are numbered by element in the order of the structure's list, and are given only where an element's atoms differ by 0.05 e or more.", "A Bader charge is not an oxidation state: in a salt it's usually smaller, and in an alloy it also counts how the atoms share the space.", "Our own script averages the atoms' charges, and gives any maximum of the density on a bond between two like atoms of a non-metal or metalloid to those atoms.", "Electrons between the atoms, as in an electride, count as an atom's unless the density has a maximum there.", "The values leave out spin–orbit coupling."], "values": {"mean_charges_e": {"W": 0.92, "Ni": -0.08, "Ir": -0.73}, "charges_of_unlike_sites_e": {"Ni1": -0.16, "Ni2": -0.06, "Ni3": -0.05}, "mean_basin_volumes_Å3": {"W": 13.3, "Ni": 10.7, "Ir": 16.2}}, "structure": {"cell": {"a": 4.477, "b": 4.542, "c": 5.839, "alpha": 83.27, "beta": 75.05, "gamma": 80.38}, "sites": [["W", "2i", 0.4366, 0.8812, 0.2381], ["Ni", "1a", 0, 0, 0], ["Ni", "2i", 0.1025, 0.227, 0.56], ["Ni", "2i", 0.2206, 0.4359, 0.1087], ["Ir", "2i", 0.3276, 0.6769, 0.6771]], "relaxed_in": "r²SCAN", "starting_structure": "a calculated one from the Alexandria database"}, "ground_state": {"method": "r²SCAN", "program": "our DFT code", "energy_above_hull_meV_per_atom": 116, "magnetic_order": "none"}, "run_times": {"this_property": ["Our DFT code, r²SCAN single point with Bader charges (9 atoms, 847 k-points): 32 s on 16 vCPUs (AMD EPYC)."]}}